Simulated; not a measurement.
{"formula": "TbNi4B", "space_group": "P6/mmm", "property": "relaxed structure and formation energy", "method": {"name": "r²SCAN", "program": "our DFT code", "known_error": "On compounds of trivalent lanthanides with 4f in the core in our tests, it missed measured volumes by 1.5% and five formation enthalpies by 0.1 eV per atom on average. Its competing phases and elements may have used one too. Put on one zero, their energies agreed within 0.13 meV per atom in nine of ten, but about one magnetic run in fifty ended in another state."}, "notes": ["A learned potential took the relaxation's first steps, and DFT finished it. No distortion of lower symmetry was looked for, except any that an order of spins or orbitals brings, so the crystal may be unstable against one.", "The hull is built from a list of measured and predicted phases of these elements, in the same method. Most of those were relaxed by a learned potential and then loosely by DFT, which in a few left the potential's cell as it was.", "The states at the Fermi level are averaged over about 0.1 eV.", "A label such as Tb1 counts that element's sites, in the structure's order.", "Tb is calculated as trivalent, with its 4f electrons held in the core, so their moment and levels are left out. Its PAW file is pslibrary's, regenerated with an added f projector that was set by agreement with VASP.", "Holding 4f in the core leaves false steps in formation energy from one lanthanide to the next. The energy above the hull mostly cancels these steps. A frozen 4f shell overstates the lanthanides' contraction. In our r²SCAN tests against measured cells, insulators' volumes were typically 2% too large with Pr or Nd and 1 to 2% too small with Dy to Tm, against 0.5% too large with Y, La or Lu."], "caution": "Some of these results are doubtful; see the notes after them.", "values": {"formation_energy_eV_per_atom": -0.481, "energy_above_hull_meV_per_atom": 0, "band_gap_eV": 0.0, "states_at_fermi_level_per_eV_per_atom": 0.37, "unenhanced_sommerfeld_coefficient_mJ_per_K2_per_mol_of_atoms": 0.87, "density_g_per_cm3": 9.22, "volume_Å3_per_atom": 12.14, "magnetic_order_without_4f_moments": "none", "dimensions_of_bonding": 3, "is_polar": false, "nearest_neighbours_Å": {"Ni–B": 2.02, "Ni–Ni": 2.46, "Tb–B": 2.85, "Tb–Ni": 2.85}, "neighbours": {"Tb1": "18 Ni (6 at 2.85 and 12 at 3.19 Å) and 2 Tb at 3.44 Å", "Tb2": "6 B at 2.85 Å, 12 Ni at 2.86 Å and 2 Tb at 3.44 Å", "Ni1": "9 Ni (6 at 2.46 and 3 at 2.85 Å) and 3 Tb at 2.85 Å", "Ni2": "2 B at 2.02 Å (90° apart), 6 Ni (2 at 2.46 and 4 at 2.47 Å) and 4 Tb (2 at 2.86 and 2 at 3.19 Å) [1 more Ni at 2.87 Å]", "B": "6 Ni at 2.02 Å and 3 Tb at 2.85 Å [BNi₆Tb₃ tricapped trigonal prism]"}, "lowest_mixture_of_other_formulas": [{"formula": "Tb5Ni19B6", "space_group": "P6/mmm", "share_of_atoms": 0.625, "formation_energy_eV_per_atom": -0.481, "structure_is_by_analogy": true}, {"formula": "Tb3Ni13B2", "space_group": "P6/mmm", "share_of_atoms": 0.375, "formation_energy_eV_per_atom": -0.42, "structure_is_from": "the Materials Project"}], "energy_above_that_mixture_meV_per_atom": -23}, "structure": {"cell": {"a": 4.944, "c": 6.884}, "sites": [["Tb", "1a", 0, 0, 0], ["Tb", "1b", 0, 0, 0.5], ["Ni", "2c", "1/3", "2/3", 0], ["Ni", "6i", 0.5, 0, 0.2918], ["B", "2d", "1/3", "2/3", 0.5]], "relaxed_in": "r²SCAN", "before_relaxation": {"source": "a calculated one from the Materials Project", "space_group": "P6/mmm", "cell": {"a": 4.941, "c": 6.889}, "sites": [["Tb", "1a", 0, 0, 0], ["Tb", "1b", 0, 0, 0.5], ["Ni", "2c", "1/3", "2/3", 0], ["Ni", "6i", 0.5, 0, 0.2914], ["B", "2d", "1/3", "2/3", 0.5]]}}, "notes_on_the_results": {"notes": ["The formation energy is relative to hcp Tb (taken without spin, though weak 5d moments would lower it by about 20 meV per atom), ferromagnetic fcc Ni and α-rhombohedral B.", "Another structure of this formula, one built by analogy with a form of NdNi₄B, in space group Imma, lies 1 meV per atom above the crystal, which counts as a tie, and has nearly the same volume.", "The relaxed crystal is itself among the listed phases, one from the Materials Project, and the Materials Project or the COD lists a sample in its space group.", "No lower state came from starting with parallel or opposed spins."]}, "run_times": {"relaxation_and_ground_state": ["The learned potential PET-OMat, first guess at the structure, which DFT may not use (12 atoms): 8 s on 4 vCPUs (AMD EPYC).", "Our DFT code, r²SCAN single point, 10 runs (12 atoms): from 11 s (245 k-points, light settings) to 22 s (245 k-points, spin-polarised, light settings) on 4 vCPUs (AMD EPYC), summing to 2.5 min.", "Our DFT code, r²SCAN single point, 4 runs (24 atoms, spin-polarised, light settings): from 12 s (147 k-points) to 25 s (144 k-points) on 16 vCPUs (AMD EPYC), summing to 71 s.", "Our DFT code, r²SCAN relaxation (12 atoms, 384 k-points, 8 steps): 11 s on 16 vCPUs (AMD EPYC).", "Our DFT code, r²SCAN single point with band energies (12 atoms, 384 k-points, bands at 146 k-points): 14 s on 16 vCPUs (AMD EPYC).", "Together these used 36 vCPU-minutes."]}}